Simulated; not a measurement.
{"formula": "RbLiGaI3", "space_group": "P2_1/m", "property": "electric field gradients and quadrupole couplings", "method": {"name": "r²SCAN+rVV10", "program": "dft", "known_error": "In our tests on 74 crystals, 83 quadrupole couplings of various elements lay typically 10% from the measured ones, and within 25% four times in five, though small ones can be far off."}, "notes": ["The gradients are for atoms at rest. Vzz is the tensor's principal value of largest size. A coupling is the size of eQVzz/h, for the isotope's tabulated quadrupole moment Q (Stone, IAEA, INDC(NDS)-0833, 2021). A site's number counts its element's sites in the structure's order.", "Spin–orbit coupling is left out, which can move the gradients at and beside I. In our tests it moved some heavy elements' by next to nothing, and Bi's in Bi₂Se₃ by over half.", "The remaining notes are on the crystal's structure and ground state.", "The gap of a halide in r²SCAN+rVV10 is typically 25 to 35% too narrow, by our tests."], "structure": {"cell": {"a": 9.854, "b": 4.704, "c": 10.506, "beta": 105.61}, "sites": [["Rb", "2e", 0.195, 0.25, 0.2337], ["Li", "2e", 0.0984, 0.25, 0.6126], ["Ga", "2e", 0.6597, 0.25, 0.129], ["I", "2e", 0.1023, 0.25, 0.8707], ["I", "2e", 0.5494, 0.25, 0.8251], ["I", "2e", 0.8076, 0.25, 0.481]], "relaxed_in": "r²SCAN+rVV10", "starting_structure": "a calculated one from the Alexandria database"}, "values": {"sites": {"Rb": {"Vzz_1e21_V_per_m2": 0.99, "asymmetry": 0.63, "isotope": "87Rb", "quadrupole_coupling_size_MHz": 3.2, "highest_NQR_line_MHz": 1.7}, "Li": {"Vzz_1e21_V_per_m2": -0.039, "asymmetry": 0.68, "isotope": "7Li", "quadrupole_coupling_size_MHz": 0.038, "highest_NQR_line_MHz": 0.021}, "Ga": {"Vzz_1e21_V_per_m2": -0.93, "asymmetry": 0.34, "isotope": "69Ga", "quadrupole_coupling_size_MHz": 3.85, "highest_NQR_line_MHz": 1.96}, "I1": {"Vzz_1e21_V_per_m2": 2.13, "asymmetry": 0.3, "Vzz_axis": "at 36° to its shortest bond (to Li)", "isotope": "127I", "quadrupole_coupling_size_MHz": 35.4, "highest_NQR_line_MHz": 10.4}, "I2": {"Vzz_1e21_V_per_m2": 6.36, "asymmetry": 0.11, "Vzz_axis": "at 29° to its shortest bond (to Ga)", "isotope": "127I", "quadrupole_coupling_size_MHz": 106, "highest_NQR_line_MHz": 31.7}, "I3": {"Vzz_1e21_V_per_m2": 6.02, "asymmetry": 0.24, "Vzz_axis": "along b", "isotope": "127I", "quadrupole_coupling_size_MHz": 100, "highest_NQR_line_MHz": 29.7}}}, "ground_state": {"method": "r²SCAN+rVV10", "program": "dft", "energy_above_hull_meV_per_atom": 92, "magnetic_order": "none"}, "notes_on_the_results": {"notes": ["By Löwdin's projections, I1's p orbital along the axis of Vzz holds 1.85 electrons, and the two across it 1.84 each on average; I2's p orbital along the axis of Vzz holds 1.76 electrons, and the two across it 1.80 each on average; I3's p orbital along the axis of Vzz holds 1.87 electrons, and the two across it 1.88 each on average. These counts move charge from anions to cations, so they compare only between sites with like neighbours, and to about 0.03 electron. In our tests an imbalance of under 0.2 electron followed the gradient poorly."]}, "run_times": {"this_property": ["r²SCAN+rVV10 single point with electric field gradients (12 atoms, 80 k-points): 17 s on 16 vCPUs (Intel Xeon).", "r²SCAN+rVV10 single point (12 atoms, 80 k-points): 26 s on 16 vCPUs (Intel Xeon).", "Together these used 11 vCPU-minutes."]}}